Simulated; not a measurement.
{"formula": "BaIr4B4", "space_group": "P4_2/n", "property": "Mössbauer parameters", "of": {"nucleus": "193Ir"}, "method": {"name": "r²SCAN", "program": "dft", "known_error": "These runs use's own PAW data, which differ from the ground state's."}, "notes": ["Spin–orbit coupling is left out, which can move the gradients at and beside Ir. In our tests it moved some heavy elements' by next to nothing, and Bi's in Bi₂Se₃ by over half."], "caution": "The crystal's structure or ground state is in some doubt; see the notes after the results.", "structure": {"origin_choice": 2, "cell": {"a": 7.853, "c": 3.923}, "sites": [["Ba", "2a", 0.25, 0.25, 0.25], ["Ir", "8g", 0.0961, 0.6401, 0.1511], ["B", "8g", 0.0302, 0.9088, 0.1492]], "relaxed_in": "r²SCAN", "starting_structure": "a calculated one from the Alexandria database"}, "values": {"sites": {"Ir": {"isomer_shift_mm_per_s": 0.05, "quadrupole_splitting_mm_per_s": -1.75, "Vzz_1e21_V_per_m2": -11.2, "asymmetry": 0.29, "Vzz_axis": "towards a neighbouring B"}}}, "ground_state": {"method": "r²SCAN", "program": "dft", "energy_above_hull_meV_per_atom": 39, "magnetic_order": "none"}, "notes_on_the_results": {"notes": ["The parameters are for atoms at rest. Velocities are for the γ ray of 73 keV. The splitting has the sign of eQVzz, for the ground level's tabulated quadrupole moment Q of +751 mb (Stone, IAEA, INDC(NDS)-0833, 2021).", "By Löwdin's projections in the DFT code, Ir's d orbitals hold 7.82 electrons, and dxy + dx²−y² − (dxz + dyz)/2 − dz² is +0.18, with z along the axis of Vzz. These counts move charge from anions to cations, so they compare only between sites with like neighbours, and to about 0.03 electron. A positive imbalance makes Vzz more positive, but uneven p orbitals, which aren't counted, often outweigh it.", "The isomer shift is against Ir metal, from the density at the nucleus by a straight line that is fitted to the measured shifts of 7 sites. So few sites make the known error itself unsure, and five of them are complex ions, which we calculated in salts of our own choice.", "The remaining notes are on the crystal's structure and ground state.", "The crystal lies 39 meV per atom above another structure of this formula, one from our own calculations in space group P-1."]}, "run_times": {"this_property": ["r²SCAN single point with electric field gradients (18 atoms, 784 k-points): 2.4 min on 4 vCPUs (Intel Xeon).", "r²SCAN single point with electric field gradients on a coarser k-mesh as a check (18 atoms, 400 k-points): 1.7 min on 4 vCPUs (Intel Xeon).", "r²SCAN single point (18 atoms, 400 k-points): 9 s on 16 vCPUs (AMD EPYC).", "Together these used 19 vCPU-minutes."]}}